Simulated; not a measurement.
{"formula": "Ca3C3S", "space_group": "P1", "property": "relaxed structure and formation energy", "method": {"name": "r²SCAN", "program": "dft", "known_error": "On alloys and other crystals with few anions or none in our tests, it missed measured formation enthalpies by 0.05 eV per atom and volumes by 1.5% on average. Its competing phases and elements may have used any of our builds. Put on one zero, their energies agreed within 0.13 meV per atom in nine of ten, but about one magnetic run in fifty ended in another state."}, "notes": ["The hull is built from a list of measured and predicted phases of these elements, in the same method. Most of those were relaxed by a learned potential and then loosely by DFT, which in a few left the potential's cell as it was.", "A label such as Ca1 counts that element's sites, in the structure's order.", "The gap in r²SCAN is typically 20 to 30% too narrow, by our tests."], "values": {"formation_energy_eV_per_atom": -0.809, "energy_above_hull_meV_per_atom": 94, "cohesive_energy_eV_per_atom": 5.39, "band_gap_eV": 1.45, "gap_is_direct": false, "least_direct_gap_eV": 1.61, "density_g_per_cm3": 2.55, "volume_Å3_per_atom": 17.53, "magnetic_order": "none", "dimensions_of_bonding": 3, "is_polar": true, "nearest_neighbours_Å": {"C–C": 1.32, "Ca–C": 2.49, "Ca–S": 2.75}, "neighbours": {"Ca1": "3 C (1 at 2.65, 1 at 2.74 and 1 at 2.78 Å) and 2 S at 2.75 and 2.81 Å [distorted CaC₃S₂ square pyramid; 1 more C at 3.27 Å]", "Ca2": "6 C at 2.50 to 2.89 Å and 2 S at 2.77 and 2.82 Å", "Ca3": "4 C at 2.49 to 2.61 Å and 2 S at 2.83 and 2.87 Å [2 more C at 2.99 to 3.02 Å]", "C1 and C2": "1 C at 1.32 to 1.34 Å and 5 Ca at 2.51 to 2.89 Å", "C3": "2 C at 1.32 and 1.34 Å (179° apart) and 3 Ca (1 at 2.49, 1 at 2.50 and 1 at 2.88 Å)", "S": "6 Ca at 2.75 to 2.87 Å"}, "shortest_distances_of_other_pairs_Å": {"Ca–Ca": 3.31}, "lowest_mixture_of_other_formulas": [{"formula": "Ca2C3", "space_group": "C2/m", "share_of_atoms": 0.714, "formation_energy_eV_per_atom": -0.28, "structure_is_from": "our own calculations"}, {"formula": "CaS", "space_group": "Fm-3m", "share_of_atoms": 0.286, "formation_energy_eV_per_atom": -2.461, "structure_is_from": "the Materials Project"}], "energy_above_that_mixture_meV_per_atom": 94}, "structure": {"cell": {"a": 3.878, "b": 5.405, "c": 6.576, "alpha": 69.4, "beta": 73.59, "gamma": 77.45}, "sites": [["Ca", "1a", 0, 0, 0], ["Ca", "1a", 0.2242, 0.3394, 0.3733], ["Ca", "1a", 0.4525, 0.6057, 0.6919], ["C", "1a", 0.0143, 0.8338, 0.4278], ["C", "1a", 0.6073, 0.1382, 0.6731], ["C", "1a", 0.8143, 0.9844, 0.5506], ["S", "1a", 0.8245, 0.5043, 0.0393]], "relaxed_in": "r²SCAN", "before_relaxation": {"source": "a calculated one from the Open Quantum Materials Database", "space_group": "P1", "cell": {"a": 3.897, "b": 5.416, "c": 6.58, "alpha": 69.38, "beta": 73.51, "gamma": 77.87}, "sites": [["Ca", "1a", 0, 0, 0], ["Ca", "1a", 0.2289, 0.341, 0.3732], ["Ca", "1a", 0.4591, 0.6022, 0.6933], ["C", "1a", 0.0214, 0.8312, 0.4289], ["C", "1a", 0.6108, 0.1361, 0.6735], ["C", "1a", 0.8201, 0.9824, 0.551], ["S", "1a", 0.8324, 0.5018, 0.0399]]}}, "notes_on_the_results": {"notes": ["DFT reaches this structure both by itself and after a learned potential has taken the relaxation's first steps. No distortion of lower symmetry was looked for, except any that an order of spins or orbitals brings, so the crystal may be unstable against one.", "Through its 3 C and 2 S, Ca1 shares edges with 5 Ca, and corners with 12 Ca (Ca–S/C–Ca 72 to 171°). Through its 6 C and 2 S, Ca2 shares faces with 2 Ca, edges with 8 Ca, and corners with 8 Ca. Through its 4 C and 2 S, Ca3 shares edges with 9 Ca, and corners with 6 Ca (Ca–S/C–Ca 72 to 173°).", "The formation energy is relative to fcc Ca, graphite and orthorhombic S₈.", "Another structure of this formula, one from OQMD in space group Cm, lies 15 meV per atom below the crystal. That structure has a formation energy of −0.824 eV per atom and 17.5 Å³ per atom, and is listed with 7 atoms in its primitive cell. On its own mesh of k-points, that structure's gap is 1.1 eV in r²SCAN.", "No moments survive from a start with parallel spins.", "The band gap is indirect, from a point near k = (0, 0.29, −0.05) to the zone-boundary point k = (0.5, 0.5, 0). The least direct gap lies at the zone-boundary point k = (0.5, 0, 0.5). Here k is in the reciprocal axes of the conventional cell."]}, "run_times": {"relaxation_and_ground_state": ["The learned potential PET-MAD, first guess at the structure, which DFT may not use (7 atoms): 15 s on 4 vCPUs (AMD EPYC).", "r²SCAN single point, 3 runs (7 atoms): from 7 s (72 k-points, spin-polarised) to 19 s (350 k-points) on 4 vCPUs (AMD EPYC), summing to 37 s.", "r²SCAN relaxation, 3 runs (7 atoms): from 6 s (60 k-points, 4 steps) to 24 s (90 k-points, 9 steps) on 4 vCPUs (AMD EPYC), summing to 39 s.", "r²SCAN single point with band energies (7 atoms, 72 k-points, bands at 282 k-points): 9 s on 16 vCPUs (AMD EPYC).", "r²SCAN single point with band energies (7 atoms, 72 k-points, bands at 67 k-points): 11 s on 4 vCPUs (AMD EPYC).", "Together these used 9.2 vCPU-minutes."]}}